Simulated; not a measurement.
{"formula": "Zr3MoMn8", "space_group": "P1", "property": "electric field gradients and quadrupole couplings", "method": {"name": "r²SCAN", "program": "dft", "known_error": "In our tests on 74 crystals, none a known magnet or with a U, 83 quadrupole couplings lay typically 10% from the measured ones, but small ones can be far off, and in four salts with nearly degenerate d orbitals Fe's Mössbauer splittings were mostly 1.6 to 3 times too large."}, "notes": ["The gradients are for atoms at rest. Vzz is the tensor's principal value of largest size. A coupling is the size of eQVzz/h, for the isotope's tabulated quadrupole moment Q (Stone, IAEA, INDC(NDS)-0833, 2021). A site's number counts its element's sites in the structure's order.", "The gradients are those of the magnetic state, whose order, uneven filling of the orbitals or slight distortion can give a site a gradient or an asymmetry that the structure's symmetry forbids. Where it makes a site's atoms differ, the largest is given. An NQR line leaves out the hyperfine field of that order, which would split it.", "The remaining notes are on the crystal's structure and ground state.", "A non-collinear magnetic order, of which none was calculated, may be lower.", "r²SCAN can give a metal moments that are too large, or that the real one lacks, and can choose the wrong order.", "r²SCAN's large moments on Mn made several metals' volumes over 5% too large in our tests."], "caution": "Some of these results are doubtful; see the notes after them.", "structure": {"cell": {"a": 5.087, "b": 5.128, "c": 8.884, "alpha": 73.57, "beta": 73.64, "gamma": 60.67}, "sites": [["Zr", "1a", 0, 0, 0], ["Zr", "1a", 0.1182, 0.1292, 0.6206], ["Zr", "1a", 0.503, 0.5024, 0.4822], ["Mo", "1a", 0.6203, 0.6214, 0.1159], ["Mn", "1a", 0.0693, 0.5768, 0.8162], ["Mn", "1a", 0.0861, 0.5538, 0.2992], ["Mn", "1a", 0.0941, 0.0522, 0.2953], ["Mn", "1a", 0.3118, 0.3187, 0.0569], ["Mn", "1a", 0.5694, 0.077, 0.813], ["Mn", "1a", 0.5764, 0.5827, 0.8128], ["Mn", "1a", 0.592, 0.0479, 0.3018], ["Mn", "1a", 0.8094, 0.8133, 0.5553]], "relaxed_in": "r²SCAN", "starting_structure": "a calculated one from the Alexandria database"}, "values": {"sites": {"Zr1": {"Vzz_1e21_V_per_m2": -2.67, "asymmetry": 0.83, "isotope": "91Zr", "quadrupole_coupling_size_MHz": 11.4, "highest_NQR_line_MHz": 3.1}, "Zr2": {"Vzz_1e21_V_per_m2": -3.18, "asymmetry": 0.84, "isotope": "91Zr", "quadrupole_coupling_size_MHz": 13.5, "highest_NQR_line_MHz": 3.68}, "Zr3": {"Vzz_1e21_V_per_m2": 3.5, "asymmetry": 0.31, "isotope": "91Zr", "quadrupole_coupling_size_MHz": 14.9, "highest_NQR_line_MHz": 4.39}, "Mo": {"Vzz_1e21_V_per_m2": 3.15, "asymmetry": 0.31, "isotope": "95Mo", "quadrupole_coupling_size_MHz": 1.68, "highest_NQR_line_MHz": 0.494}, "Mn1": {"Vzz_1e21_V_per_m2": -1.2, "asymmetry": 0.6, "Vzz_axis": "towards a neighbouring Mn", "isotope": "55Mn", "quadrupole_coupling_size_MHz": 9.55, "highest_NQR_line_MHz": 2.7}, "Mn2": {"Vzz_1e21_V_per_m2": 1.35, "asymmetry": 0.25, "Vzz_axis": "at 86° to its shortest bond (to Mn)", "isotope": "55Mn", "quadrupole_coupling_size_MHz": 10.8, "highest_NQR_line_MHz": 3.2}, "Mn3": {"Vzz_1e21_V_per_m2": 1.1, "asymmetry": 0.52, "Vzz_axis": "at 90° to its shortest bond (to Mn)", "isotope": "55Mn", "quadrupole_coupling_size_MHz": 8.76, "highest_NQR_line_MHz": 2.51}, "Mn4": {"Vzz_1e21_V_per_m2": 1.31, "asymmetry": 0.6, "Vzz_axis": "at 34° to its shortest bond (to Mn)", "isotope": "55Mn", "quadrupole_coupling_size_MHz": 10.5, "highest_NQR_line_MHz": 2.96}, "Mn5": {"Vzz_1e21_V_per_m2": -0.85, "asymmetry": 0.46, "Vzz_axis": "at 15° to its shortest bond (to Mn)", "isotope": "55Mn", "quadrupole_coupling_size_MHz": 6.76, "highest_NQR_line_MHz": 1.95}, "Mn6": {"Vzz_1e21_V_per_m2": -0.76, "asymmetry": 0.9, "Vzz_axis": "towards a neighbouring Mn", "isotope": "55Mn", "quadrupole_coupling_size_MHz": 6.1, "highest_NQR_line_MHz": 1.64}, "Mn7": {"Vzz_1e21_V_per_m2": -1.21, "asymmetry": 0.77, "Vzz_axis": "at 47° to its shortest bond (to Mn)", "isotope": "55Mn", "quadrupole_coupling_size_MHz": 9.65, "highest_NQR_line_MHz": 2.65}, "Mn8": {"Vzz_1e21_V_per_m2": -2.13, "asymmetry": 0.46, "Vzz_axis": "at 45° to its shortest bond (to Mn)", "isotope": "55Mn", "quadrupole_coupling_size_MHz": 17.0, "highest_NQR_line_MHz": 4.9}}}, "ground_state": {"method": "r²SCAN", "program": "dft", "energy_above_hull_meV_per_atom": 73, "magnetic_order": "ferrimagnetic", "kind_of_order_is_decided_in_this_method": false}, "notes_on_the_results": {"notes": ["By Löwdin's projections, Mn2's d orbitals hold 5.67 electrons, and dxy + dx²−y² − (dxz + dyz)/2 − dz² is +0.05, with z along the axis of Vzz; Mn4's d orbitals hold 5.67 electrons, and dxy + dx²−y² − (dxz + dyz)/2 − dz² is +0.05, with z along the axis of Vzz; Mn8's d orbitals hold 5.66 electrons, and dxy + dx²−y² − (dxz + dyz)/2 − dz² is −0.05, with z along the axis of Vzz. These counts move charge from anions to cations, so they compare only between sites with like neighbours, and to about 0.03 electron. A positive imbalance makes Vzz more positive, but uneven p orbitals, which aren't counted, often outweigh it.", "At Zr1, Zr2, Zr3 and Mo, a coarser mesh of k-points may change the gradient by up to a quarter, or by 0.04 × 10²¹ V/m² where it is small.", "Where the asymmetry is near 1, Vzz's sign and axis say little.", "The remaining notes are on the crystal's structure and ground state.", "The crystal's relaxation began in space group R3m with 12 atoms in the primitive cell, and didn't keep that symmetry.", "The magnetic order is undecided, since the lowest states are too close to rank with confidence.", "Against the structure on which the magnetic orders were first compared, the lowest one's relaxation strains the crystal by up to 2.2% and shifts atoms by up to 0.12 Å."]}, "run_times": {"this_property": ["r²SCAN single point with electric field gradients, 2 runs (12 atoms, spin-polarised): 2.2 min (500 k-points) and 6.8 min (1,092 k-points) on 16 vCPUs (AMD EPYC).", "r²SCAN single point (12 atoms, 500 k-points, spin-polarised): 3.4 min on 16 vCPUs (AMD EPYC).", "Together these used 3.3 vCPU-hours."]}}